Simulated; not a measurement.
{"formula": "Cs2AgLaBr6", "space_group": "Fm-3m", "property": "electric field gradients and quadrupole couplings", "method": {"name": "r²SCAN+rVV10", "program": "dft", "known_error": "In our tests on 74 crystals, 83 quadrupole couplings of various elements lay typically 10% from the measured ones, and within 25% four times in five, though small ones can be far off."}, "notes": ["The gradients are for atoms at rest. Vzz is the tensor's principal value of largest size. A coupling is the size of eQVzz/h, for the isotope's tabulated quadrupole moment Q (Stone, IAEA, INDC(NDS)-0833, 2021).", "The remaining notes are on the crystal's structure and ground state.", "r²SCAN+rVV10 puts Cu's and Ag's filled d levels too high, so such a compound's gap is typically 1 to 2 eV too narrow, and can close."], "structure": {"cell": {"a": 11.406}, "sites": [["Cs", "8c", 0.25, 0.25, 0.25], ["Ag", "4a", 0, 0, 0], ["La", "4b", 0.5, 0.5, 0.5], ["Br", "24e", 0.2457, 0, 0]], "relaxed_in": "r²SCAN+rVV10", "starting_structure": "a calculated one from the Alexandria database"}, "values": {"sites": {"Cs": {"Vzz_1e21_V_per_m2": 0.0}, "Ag": {"Vzz_1e21_V_per_m2": 0.0}, "La": {"Vzz_1e21_V_per_m2": 0.0}, "Br": {"Vzz_1e21_V_per_m2": 9.2, "asymmetry": 0.0, "Vzz_axis": "along ⟨100⟩ (along its bonds to Ag and La)", "isotope": "79Br", "quadrupole_coupling_size_MHz": 68.6, "highest_NQR_line_MHz": 34.3}}}, "ground_state": {"method": "r²SCAN+rVV10", "program": "dft", "energy_above_hull_meV_per_atom": 31, "magnetic_order": "none"}, "notes_on_the_results": {"notes": ["Among the atoms of Br, Vzz lies along 3 different directions.", "By Löwdin's projections, Br's p orbital along the axis of Vzz holds 1.75 electrons, and the two across it 1.85 each on average. These counts move charge from anions to cations, so they compare only between sites with like neighbours, and to about 0.03 electron. In our tests an imbalance of under 0.2 electron followed the gradient poorly."]}, "run_times": {"this_property": ["r²SCAN+rVV10 single point with electric field gradients (10 atoms, 5×5×5 k-mesh): 15 s on 4 vCPUs (Intel Xeon).", "r²SCAN+rVV10 single point (10 atoms, 5×5×5 k-mesh): 18 s on 4 vCPUs (Intel Xeon).", "Together these used 2.2 vCPU-minutes."]}}